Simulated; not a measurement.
{"formula": "C14H10IN", "space_group": "Cc", "property": "refractive index and optical absorption", "method": {"name": "r²SCAN+rVV10 by independent particles, moved to HSE06's gap, without excitons, local fields, phonons or spin–orbit coupling", "program": "dft", "known_error": "In our tests on three crystals of molecules or rare-gas atoms the refractive index was 6 to 9% too high, partly because their relaxed cells are denser than the measured ones."}, "notes": ["Local fields, which are strong in a molecule or a molecular ion, would lower the index most along its bonds, and can halve the birefringence. If p, d or f levels of I form a band edge, spin–orbit coupling mixes them, which can brighten a weak or forbidden transition, though not one that parity forbids.", "The onsets rest on HSE06's gap, which is too narrow in such crystals, and leave out excitons, which lower a real edge and so take back much of that error, or reverse it. In our two tests, that gap lay 0.3 and 0.4 eV above the measured edge of absorption.", "Coordinates of k are in the reciprocal axes of the conventional cell.", "The remaining notes are on the crystal's structure and ground state.", "In a crystal of molecules, the gap in r²SCAN+rVV10 was typically 35 to 45% narrower than by G₀W₀ in our tests."], "structure": {"cell": {"a": 6.982, "b": 20.277, "c": 8.184, "beta": 100.35}, "sites": [["C", "4a", 0, 0.0315, 0], ["C", "4a", 0.024, 0.1441, 0.6544], ["C", "4a", 0.0181, 0.1678, 0.4938], ["C", "4a", 0.0859, 0.0634, 0.1466], ["C", "4a", 0.1903, 0.419, 0.5254], ["C", "4a", 0.2697, 0.1009, 0.3815], ["C", "4a", 0.2766, 0.0624, 0.2449], ["C", "4a", 0.2713, 0.386, 0.67], ["C", "4a", 0.3031, 0.4598, 0.4415], ["C", "4a", 0.3716, 0.2314, 0.0637], ["C", "4a", 0.3784, 0.2545, 0.2245], ["C", "4a", 0.4422, 0.2701, 0.9475], ["C", "4a", 0.4549, 0.3165, 0.27], ["C", "4a", 0.4692, 0.3955, 0.7292], ["H", "4a", 0.0363, 0.413, 0.4763], ["H", "4a", 0.078, 0.0948, 0.6868], ["H", "4a", 0.0874, 0.0006, 0.9343], ["H", "4a", 0.1837, 0.3547, 0.7347], ["H", "4a", 0.2357, 0.4848, 0.3286], ["H", "4a", 0.3115, 0.1831, 0.0286], ["H", "4a", 0.3227, 0.2245, 0.3148], ["H", "4a", 0.4029, 0.0363, 0.22], ["H", "4a", 0.4379, 0.2527, 0.8216], ["H", "4a", 0.4573, 0.3348, 0.3947], ["N", "4a", 0.0851, 0.1275, 0.3736], ["I", "4a", 0.4984, 0.1209, 0.5728]], "relaxed_in": "r²SCAN+rVV10", "starting_structure": "a measured one from the Crystallography Open Database"}, "values": {"refractive_index_at_long_wavelengths": 1.88, "electronic_permittivity": 3.52, "refractive_index_at_589_nm": 1.94, "refractive_index_at_589_nm_by_polarisation": {"along b": 1.83, "at 29° from a": 1.88, "at 39° from c": 2.11}, "birefringence_at_long_wavelengths": 0.23, "birefringence_at_589_nm": 0.273, "abbe_number": 17, "onset_of_direct_absorption_at_1_per_μm_eV": 4.22, "onset_above_band_gap_eV": 0.09, "onset_of_direct_absorption_at_10_per_μm_eV": 4.22, "direct_absorption_at_589_nm_per_μm": 0, "efficiency_of_an_ideal_solar_cell_0.5_μm_thick_by_direct_absorption_percent": 0.0}, "ground_state": {"method": "r²SCAN+rVV10", "program": "dft", "energy_above_hull_meV_per_atom": 243, "magnetic_order": "none"}, "notes_on_the_results": {"notes": ["Every transition is moved up by 0.72 eV, which makes the least direct gap 4.22 eV, as in HSE06. The band gap in HSE06 is 4.13 eV, and without phonons nothing is absorbed between the two.", "The transition across r²SCAN+rVV10's least direct gap, at a point near k = (0.15, 0, −0.52), is weak: its Kane energy 2|p|²/m is 0.87 eV, as a mean over polarisations. The first transition at that point whose mean Kane energy is 1 eV or more lies 0.49 eV higher. But absorption is strong just above that gap, so the transition across the least direct gap doesn't describe the edge.", "The polarisations' onsets lie close together: their spread, from where one reaches 1 per μm to where all do, is 0.05 eV.", "Up to 11 eV, the mean ε₂, smoothed by 0.1 eV, has peaks of 4.9 at 4.7 eV, 4.7 at 6.0 eV, 1.1 at 7.4 eV and 2.6 at 8.6 eV."]}, "run_times": {"this_property": ["HSE06 single point with band energies (52 atoms, 10 k-points, bands at 7 k-points): 31 s on 16 vCPUs (AMD EPYC).", "r²SCAN+rVV10 single point with independent-particle optics (52 atoms, 36 k-points, 221 bands, k·p interpolation between the k-points): 34 s on 16 vCPUs (AMD EPYC).", "r²SCAN+rVV10 single point with independent-particle optics (52 atoms, 36 k-points, 1 k-point for the optics, 81 empty bands): 38 s on 16 vCPUs (AMD EPYC).", "Together these used 27 vCPU-minutes."]}}